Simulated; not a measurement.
{"material": "amorphous AlNbO₄ on InAs", "family": "amorphous insulators on silicon, germanium and other cubic channels", "design": {"channel": "InAs", "host": "Al", "guest": "Nb", "share": 0.5, "nitrogen": 0}, "what": "one periodic stack of amorphous AlNbO₄ and InAs(001), with two interfaces", "formula": "Al27In48Nb27As40O120", "method": "A stack is periodic, with two abrupt interfaces on InAs(001), and has no native oxide, interlayer, hydrogen or fixed charge. Both of the channel's faces end in In. The insulator has just enough extra anions to take the electrons of the faces' cut bonds. The insulator was melted and quenched between the faces by the learned potential PET-MAD, with every mass set to 25 u, under restraints that keep the channel whole, its back bonds free of anions, the anions apart and the film unpolarised. Then r²SCAN relaxed it for up to about eight steps at one k-point, with the channel's inner planes held, and lined up the two sides by the potentials at their atoms. The insulator's edges are medians over 6 cells of the glass alone, which PET-MAD quenched and r²SCAN relaxed. They are from PBE0 with 1/ε∞ of exact exchange, in one snapshot of PET-MAD's zero-point and 300 K vibrations. The channel's edges are HSE06's at r²SCAN's lattice, with the valence edge raised as spin–orbit coupling raises r²SCAN's. The code is our DFT code, but for the channel's lattice and spin–orbit shift and the glass's ε∞, which are VASP's.", "check_against_measurements": {"summary": "This method failed its check, against internal photoemission from one group on 12 channels and photoemission from seven groups on silicon. Between channels, a change in the insulator's conduction edge over the channel's valence edge was 0.68 eV off (root mean square), where 0.5 was allowed and predicting no change gives 0.70. A change of insulator was 0.69 eV off for electrons, against 0.64, and 0.87 for holes, against 0.92. Without silica, both were about twice as far off as predicting no change. Against internal photoemission, the conduction edges of insulators other than silica lay 0.5 eV too low on silicon, on average, and 0.5 eV too high on germanium. Barriers for holes were 0.7 eV too high on average, and Al₂O₃'s and HfO₂'s on silicon 0.9 to 2.3 eV too high. Nine of the alloy channels weren't compared, SiGe among them. The channel's gap, which the barrier for electrons subtracts, is unchecked, as are the density, the permittivity and the bonds.", "properties": {}}, "caveats": ["The potential feels no long-range field, and it sets where the ions near the interface end up, and so the interface's dipole. Melting eight pairs again in r²SCAN moved their mean barriers by up to 0.7 eV, and the standard errors leave that out.", "A stack has a gap if r²SCAN gives it over 0.3 eV at its one k-point. The others are averaged in, and the mean is unsound if they are the majority.", "By our own rule, a cell is partly crystallised if its cations' strongest Bragg peak is over half a perfect crystal's. Glassy ones have 0.15 to 0.4 of it, and some lie between.", "The hybrid's gaps of these glasses can miss those of real films by about 2 eV either way. Silica's is 9.9 eV against a measured 8.9 (Afanas'ev and Stesmans, 2000)."], "against_photoemission": "This very pair wasn't compared. In the check's Al₂O₃ on InAs, the insulator's conduction edge over the channel's valence edge is 0.26 eV above one group's measured value, and the barrier for holes is 0.80 eV above what follows from that group's gap of the insulator. This design may miss by another amount.", "this_stack": {"electron_barrier_ev": 2.564, "hole_barrier_ev": 3.066, "r2scan_gap_at_one_k_point_ev": 1.334}, "mean_of_all_stacks": {"electron_barrier_ev": 2.671, "hole_barrier_ev": 2.96, "percent_with_a_gap": 100.0}, "partly_crystallised": false, "strongest_bragg_peak_of_the_cations": 0.2, "mean_atom_of_the_channel_faces": {"bonds_to_insulator_anions": 2.438, "bonds_to_insulator_cations": 0.312, "bonds_along_the_face": 0.0, "share_with_under_four_bonds": 0.062}, "largest_force_left_ev_angstrom": 0.077, "quench_ps": 13.8, "structure_from_learned_potential": {"lattice_angstrom": [[12.219, 0.0, 0.0], [0.0, 12.219, 0.0], [0.0, 0.0, 35.576]], "sites_fractional": [["In", 0.0086, 0.0233, 0.4383], ["In", 0.2721, 0.2344, 0.4389], ["In", 0.9675, 0.464, 0.4233], ["In", 0.2299, 0.7427, 0.4132], ["In", 0.5292, 0.0258, 0.4125], ["In", 0.728, 0.2603, 0.4157], ["In", 0.4427, 0.493, 0.4434], ["In", 0.795, 0.7969, 0.4301], ["As", 0.1298, 0.36, 0.3905], ["As", 0.3683, 0.1296, 0.382], ["As", 0.1127, 0.8944, 0.3855], ["As", 0.3771, 0.617, 0.3855], ["As", 0.5957, 0.3997, 0.3859], ["As", 0.8782, 0.1289, 0.3877], ["As", 0.6415, 0.8718, 0.3824], ["As", 0.8716, 0.6294, 0.3888], ["In", 0.0021, 0.2506, 0.3438], ["In", 0.2486, 0.9997, 0.3415], ["In", 0.9983, 0.75, 0.3437], ["In", 0.2425, 0.4913, 0.3441], ["In", 0.5018, 0.2559, 0.3425], ["In", 0.7594, 0.007, 0.3418], ["In", 0.5023, 0.749, 0.3429], ["In", 0.7435, 0.5013, 0.3446], ["As", 0.125, 0.125, 0.3005], ["As", 0.375, 0.375, 0.3005], ["As", 0.125, 0.625, 0.3005], ["As", 0.375, 0.875, 0.3005], ["As", 0.625, 0.125, 0.3005], ["As", 0.875, 0.375, 0.3005], ["As", 0.625, 0.625, 0.3005], ["As", 0.875, 0.875, 0.3005], ["In", 0.0, 0.0, 0.2576], ["In", 0.25, 0.25, 0.2576], ["In", 0.0, 0.5, 0.2576], ["In", 0.25, 0.75, 0.2576], ["In", 0.5, 0.0, 0.2576], ["In", 0.75, 0.25, 0.2576], ["In", 0.5, 0.5, 0.2576], ["In", 0.75, 0.75, 0.2576], ["As", 0.125, 0.375, 0.2147], ["As", 0.375, 0.125, 0.2147], ["As", 0.125, 0.875, 0.2147], ["As", 0.375, 0.625, 0.2147], ["As", 0.625, 0.375, 0.2147], ["As", 0.875, 0.125, 0.2147], ["As", 0.625, 0.875, 0.2147], ["As", 0.875, 0.625, 0.2147], ["In", 0.0, 0.25, 0.1717], ["In", 0.25, 0.0, 0.1717], ["In", 0.0, 0.75, 0.1717], ["In", 0.25, 0.5, 0.1717], ["In", 0.5, 0.25, 0.1717], ["In", 0.75, 0.0, 0.1717], ["In", 0.5, 0.75, 0.1717], ["In", 0.75, 0.5, 0.1717], ["As", 0.125, 0.125, 0.1288], ["As", 0.375, 0.375, 0.1288], ["As", 0.125, 0.625, 0.1288], ["As", 0.375, 0.875, 0.1288], ["As", 0.625, 0.125, 0.1288], ["As", 0.875, 0.375, 0.1288], ["As", 0.625, 0.625, 0.1288], ["As", 0.875, 0.875, 0.1288], ["In", 0.9979, 0.9991, 0.0848], ["In", 0.2551, 0.2445, 0.0876], ["In", 0.0027, 0.4972, 0.0877], ["In", 0.2533, 0.7487, 0.0863], ["In", 0.5047, 0.998, 0.0844], ["In", 0.7515, 0.2462, 0.0853], ["In", 0.5022, 0.5031, 0.0866], ["In", 0.7469, 0.7536, 0.0845], ["As", 0.1265, 0.3661, 0.0474], ["As", 0.3879, 0.1395, 0.0421], ["As", 0.1369, 0.8822, 0.0438], ["As", 0.3855, 0.6325, 0.043], ["As", 0.6377, 0.3878, 0.0443], ["As", 0.8778, 0.1259, 0.0413], ["As", 0.6416, 0.8929, 0.0397], ["As", 0.8842, 0.6253, 0.0454], ["In", 0.0106, 0.2498, 0.9995], ["In", 0.2556, 0.0215, 0.0022], ["In", 0.0321, 0.7359, 0.0057], ["In", 0.258, 0.4918, 0.0099], ["In", 0.4969, 0.2907, 0.0021], ["In", 0.7858, 0.0145, 0.9859], ["In", 0.4976, 0.7819, 0.0024], ["In", 0.7956, 0.473, 0.0026], ["O", 0.6055, 0.7529, 0.8768], ["Nb", 0.9286, 0.7837, 0.6913], ["O", 0.6008, 0.2356, 0.5118], ["O", 0.4022, 0.8909, 0.8856], ["Al", 0.2445, 0.768, 0.7978], ["O", 0.7153, 0.7298, 0.7276], ["Al", 0.0561, 0.1139, 0.6146], ["O", 0.8343, 0.3632, 0.4444], ["O", 0.0988, 0.6464, 0.5342], ["O", 0.0015, 0.7632, 0.8663], ["O", 0.9642, 0.4883, 0.4819], ["Nb", 0.7904, 0.1519, 0.5952], ["O", 0.7436, 0.0035, 0.4876], ["Al", 0.1506, 0.3312, 0.6572], ["O", 0.4354, 0.102, 0.925], ["O", 0.6035, 0.1622, 0.4376], ["Al", 0.8659, 0.9988, 0.5139], ["Nb", 0.5778, 0.1453, 0.9219], ["O", 0.6072, 0.5621, 0.9166], ["O", 0.3804, 0.3923, 0.9797], ["O", 0.8864, 0.5976, 0.7865], ["O", 0.1551, 0.4423, 0.8849], ["Nb", 0.3229, 0.6933, 0.7101], ["Nb", 0.1053, 0.2915, 0.8851], ["Nb", 0.5953, 0.1833, 0.7368], ["O", 0.1947, 0.2738, 0.5154], ["O", 0.5183, 0.0037, 0.4762], ["O", 0.75, 0.0725, 0.6393], ["Al", 0.7665, 0.5631, 0.5518], ["Al", 0.7402, 0.5191, 0.9132], ["Al", 0.9849, 0.3045, 0.5582], ["Al", 0.2939, 0.1246, 0.9074], ["O", 0.2666, 0.3385, 0.7579], ["Nb", 0.9678, 0.7745, 0.5574], ["Al", 0.2029, 0.4306, 0.7264], ["O", 0.3179, 0.1445, 0.641], ["O", 0.1028, 0.0941, 0.9849], ["O", 0.238, 0.4988, 0.5326], ["O", 0.0589, 0.8289, 0.6698], ["Nb", 0.2726, 0.5623, 0.8668], ["O", 0.6479, 0.6507, 0.7974], ["O", 0.6656, 0.7894, 0.4704], ["O", 0.475, 0.7663, 0.5969], ["Nb", 0.6374, 0.9896, 0.6694], ["Nb", 0.8151, 0.7455, 0.9525], ["O", 0.4911, 0.3167, 0.6409], ["O", 0.0095, 0.6098, 0.7088], ["O", 0.5934, 0.1698, 0.8698], ["O", 0.6677, 0.0577, 0.7177], ["Al", 0.0826, 0.7772, 0.9098], ["O", 0.6153, 0.2007, 0.7873], ["O", 0.0901, 0.3963, 0.6971], ["O", 0.2163, 0.0382, 0.541], ["O", 0.1177, 0.7327, 0.7767], ["O", 0.1459, 0.1243, 0.4604], ["O", 0.6525, 0.3046, 0.7154], ["O", 0.8442, 0.9018, 0.6757], ["O", 0.6073, 0.8837, 0.5475], ["Al", 0.999, 0.5481, 0.5237], ["Nb", 0.2853, 0.3218, 0.8089], ["Al", 0.1886, 0.9403, 0.5761], ["O", 0.9249, 0.2829, 0.5155], ["Al", 0.7199, 0.4172, 0.696], ["O", 0.7977, 0.5874, 0.9566], ["Al", 0.8444, 0.9346, 0.6265], ["O", 0.1324, 0.13, 0.8949], ["O", 0.1404, 0.9959, 0.6199], ["O", 0.5887, 0.8503, 0.6826], ["O", 0.8197, 0.8294, 0.9066], ["O", 0.2614, 0.9071, 0.8073], ["O", 0.8037, 0.0766, 0.5519], ["O", 0.916, 0.7693, 0.7446], ["Nb", 0.3767, 0.9591, 0.8362], ["O", 0.1311, 0.605, 0.9878], ["O", 0.8628, 0.6781, 0.6615], ["Nb", 0.5365, 0.6997, 0.8343], ["Al", 0.5307, 0.1703, 0.8259], ["Nb", 0.1576, 0.5355, 0.5848], ["Al", 0.6069, 0.3447, 0.6152], ["O", 0.8035, 0.802, 0.8153], ["O", 0.6638, 0.7597, 0.9554], ["O", 0.8476, 0.4331, 0.7143], ["O", 0.5238, 0.0698, 0.6579], ["O", 0.4827, 0.0404, 0.8119], ["O", 0.6475, 0.6819, 0.6356], ["Nb", 0.6232, 0.7776, 0.5908], ["O", 0.7751, 0.3854, 0.9134], ["O", 0.9069, 0.815, 0.6031], ["O", 0.66, 0.2248, 0.5933], ["O", 0.8109, 0.6132, 0.8794], ["O", 0.0419, 0.635, 0.6027], ["O", 0.2671, 0.8084, 0.6813], ["Al", 0.316, 0.3909, 0.9354], ["O", 0.1813, 0.7071, 0.4661], ["O", 0.4618, 0.8155, 0.8166], ["O", 0.6456, 0.5394, 0.6969], ["O", 0.4506, 0.1857, 0.7201], ["O", 0.72, 0.3793, 0.6461], ["Nb", 0.1276, 0.1365, 0.516], ["O", 0.0767, 0.2212, 0.6436], ["Al", 0.8394, 0.4075, 0.621], ["O", 0.1475, 0.6389, 0.8978], ["O", 0.6762, 0.6726, 0.5584], ["O", 0.464, 0.6682, 0.6927], ["O", 0.7012, 0.8921, 0.6174], ["O", 0.2588, 0.8464, 0.6057], ["O", 0.8557, 0.8458, 0.9881], ["O", 0.4535, 0.7489, 0.9436], ["O", 0.8778, 0.3447, 0.9794], ["O", 0.0507, 0.9176, 0.9196], ["Nb", 0.6292, 0.9121, 0.4972], ["O", 0.9906, 0.0566, 0.5004], ["O", 0.3078, 0.3973, 0.4611], ["O", 0.0583, 0.1792, 0.5668], ["O", 0.2833, 0.4651, 0.8249], ["O", 0.2558, 0.0127, 0.9394], ["O", 0.3172, 0.0768, 0.8611], ["O", 0.2816, 0.2692, 0.9125], ["O", 0.9942, 0.7099, 0.9448], ["O", 0.609, 0.4322, 0.5759], ["O", 0.8205, 0.5318, 0.5966], ["Nb", 0.3939, 0.2305, 0.6691], ["Nb", 0.8544, 0.7486, 0.8639], ["Nb", 0.5723, 0.3802, 0.5259], ["O", 0.9631, 0.3129, 0.8772], ["O", 0.4186, 0.2615, 0.8202], ["Nb", 0.257, 0.6515, 0.5073], ["O", 0.3771, 0.8995, 0.9867], ["O", 0.165, 0.2637, 0.8344], ["Nb", 0.0974, 0.5458, 0.9374], ["O", 0.1119, 0.4992, 0.7631], ["O", 0.3136, 0.7619, 0.5374], ["O", 0.8902, 0.635, 0.5373], ["O", 0.565, 0.4581, 0.4814], ["Al", 0.5232, 0.1581, 0.4795], ["O", 0.2497, 0.6913, 0.8388], ["O", 0.1891, 0.4325, 0.9564], ["O", 0.1695, 0.4249, 0.6184], ["O", 0.3789, 0.6081, 0.4826], ["O", 0.3893, 0.1939, 0.4773], ["O", 0.9281, 0.0482, 0.6121], ["O", 0.4363, 0.6005, 0.8494], ["Nb", 0.3434, 0.8707, 0.9338], ["O", 0.9102, 0.8935, 0.4529], ["Al", 0.1817, 0.8748, 0.6481], ["O", 0.0284, 0.4441, 0.5579], ["Al", 0.9191, 0.6017, 0.6252], ["Al", 0.2972, 0.3766, 0.5108], ["O", 0.2184, 0.7955, 0.9306], ["O", 0.9453, 0.4704, 0.6463], ["O", 0.4235, 0.3691, 0.5338], ["O", 0.2581, 0.5572, 0.7092], ["O", 0.3491, 0.5096, 0.9087], ["Al", 0.9045, 0.346, 0.9276], ["O", 0.757, 0.4503, 0.5211], ["O", 0.0897, 0.8606, 0.5544], ["O", 0.8805, 0.2911, 0.595], ["Nb", 0.6172, 0.6851, 0.6861], ["Nb", 0.7788, 0.7035, 0.7748], ["Al", 0.3399, 0.7448, 0.5858], ["O", 0.028, 0.2587, 0.9389], ["O", 0.5765, 0.2671, 0.9518], ["Nb", 0.0496, 0.0609, 0.9354], ["Al", 0.8573, 0.3865, 0.4924], ["O", 0.9699, 0.4807, 0.9293], ["O", 0.8776, 0.8631, 0.5301], ["O", 0.903, 0.0717, 0.9452], ["O", 0.2782, 0.3318, 0.6823], ["O", 0.2775, 0.6203, 0.5971], ["Nb", 0.0283, 0.622, 0.7615], ["Al", 0.9684, 0.4714, 0.6953], ["O", 0.3307, 0.7309, 0.7595], ["O", 0.6638, 0.0423, 0.947], ["Al", 0.5728, 0.6959, 0.9219]]}, "structure_after_r2scan": {"lattice_angstrom": [[12.219, 0.0, 0.0], [0.0, 12.219, 0.0], [0.0, 0.0, 35.576]], "sites_fractional": [["In", 0.0089, 0.0152, 0.4366], ["In", 0.2707, 0.2239, 0.4401], ["In", 0.9671, 0.4533, 0.424], ["In", 0.2344, 0.7317, 0.4156], ["In", 0.5206, 0.0103, 0.4123], ["In", 0.7268, 0.2453, 0.4167], ["In", 0.4518, 0.4735, 0.4445], ["In", 0.7844, 0.787, 0.4312], ["As", 0.1313, 0.3561, 0.3908], ["As", 0.3661, 0.1241, 0.3822], ["As", 0.1153, 0.8831, 0.3873], ["As", 0.3816, 0.6089, 0.387], ["As", 0.5991, 0.3906, 0.3876], ["As", 0.8792, 0.1215, 0.3868], ["As", 0.6395, 0.8645, 0.3814], ["As", 0.8717, 0.6233, 0.3909], ["In", 0.0015, 0.2497, 0.344], ["In", 0.2447, 0.9955, 0.3418], ["In", 0.9954, 0.7455, 0.3442], ["In", 0.2416, 0.4907, 0.3447], ["In", 0.4992, 0.2526, 0.3429], ["In", 0.7561, 0.0035, 0.3418], ["In", 0.4971, 0.744, 0.3428], ["In", 0.7423, 0.4994, 0.3452], ["As", 0.125, 0.125, 0.3005], ["As", 0.375, 0.375, 0.3005], ["As", 0.125, 0.625, 0.3005], ["As", 0.375, 0.875, 0.3005], ["As", 0.625, 0.125, 0.3005], ["As", 0.875, 0.375, 0.3005], ["As", 0.625, 0.625, 0.3005], ["As", 0.875, 0.875, 0.3005], ["In", 0.0, 0.0, 0.2576], ["In", 0.25, 0.25, 0.2576], ["In", 0.0, 0.5, 0.2576], ["In", 0.25, 0.75, 0.2576], ["In", 0.5, 0.0, 0.2576], ["In", 0.75, 0.25, 0.2576], ["In", 0.5, 0.5, 0.2576], ["In", 0.75, 0.75, 0.2576], ["As", 0.125, 0.375, 0.2147], ["As", 0.375, 0.125, 0.2147], ["As", 0.125, 0.875, 0.2147], ["As", 0.375, 0.625, 0.2147], ["As", 0.625, 0.375, 0.2147], ["As", 0.875, 0.125, 0.2147], ["As", 0.625, 0.875, 0.2147], ["As", 0.875, 0.625, 0.2147], ["In", 0.0, 0.25, 0.1717], ["In", 0.25, 0.0, 0.1717], ["In", 0.0, 0.75, 0.1717], ["In", 0.25, 0.5, 0.1717], ["In", 0.5, 0.25, 0.1717], ["In", 0.75, 0.0, 0.1717], ["In", 0.5, 0.75, 0.1717], ["In", 0.75, 0.5, 0.1717], ["As", 0.125, 0.125, 0.1288], ["As", 0.375, 0.375, 0.1288], ["As", 0.125, 0.625, 0.1288], ["As", 0.375, 0.875, 0.1288], ["As", 0.625, 0.125, 0.1288], ["As", 0.875, 0.375, 0.1288], ["As", 0.625, 0.625, 0.1288], ["As", 0.875, 0.875, 0.1288], ["In", 0.9953, 0.001, 0.0848], ["In", 0.2538, 0.2461, 0.0876], ["In", 0.0021, 0.4976, 0.0878], ["In", 0.2522, 0.7489, 0.0862], ["In", 0.505, 0.9979, 0.0843], ["In", 0.7486, 0.2494, 0.0851], ["In", 0.502, 0.5031, 0.0857], ["In", 0.7471, 0.7536, 0.0842], ["As", 0.1218, 0.3648, 0.0474], ["As", 0.3851, 0.1375, 0.0428], ["As", 0.1312, 0.8797, 0.0441], ["As", 0.3822, 0.6315, 0.0423], ["As", 0.6365, 0.3886, 0.0418], ["As", 0.8721, 0.1265, 0.0419], ["As", 0.641, 0.8914, 0.0388], ["As", 0.8863, 0.6271, 0.0454], ["In", 0.0024, 0.2518, 0.9995], ["In", 0.2441, 0.0237, 0.0043], ["In", 0.0316, 0.7342, 0.0036], ["In", 0.2547, 0.4879, 0.0102], ["In", 0.4937, 0.2844, 0.002], ["In", 0.7823, 0.0095, 0.9869], ["In", 0.4862, 0.7875, 0.0039], ["In", 0.7946, 0.4826, 0.0011], ["O", 0.5888, 0.779, 0.8745], ["Nb", 0.9266, 0.7603, 0.6885], ["O", 0.6057, 0.2106, 0.5107], ["O", 0.3665, 0.8614, 0.8822], ["Al", 0.2385, 0.7515, 0.7942], ["O", 0.7131, 0.7046, 0.7269], ["Al", 0.058, 0.0921, 0.6159], ["O", 0.8435, 0.3391, 0.4449], ["O", 0.1037, 0.6194, 0.5356], ["O", 0.0179, 0.7664, 0.8657], ["O", 0.9753, 0.4611, 0.4827], ["Nb", 0.7986, 0.1194, 0.5896], ["O", 0.7245, 0.9738, 0.492], ["Al", 0.1603, 0.3027, 0.6586], ["O", 0.4222, 0.048, 0.9207], ["O", 0.6027, 0.1429, 0.437], ["Al", 0.8664, 0.9567, 0.5042], ["Nb", 0.5589, 0.1186, 0.9204], ["O", 0.6095, 0.5871, 0.913], ["O", 0.3748, 0.3862, 0.9818], ["O", 0.8774, 0.5874, 0.7882], ["O", 0.1524, 0.4434, 0.8852], ["Nb", 0.3232, 0.669, 0.7076], ["Nb", 0.0951, 0.2934, 0.886], ["Nb", 0.5935, 0.1473, 0.7335], ["O", 0.1991, 0.2525, 0.5154], ["O", 0.505, 0.9858, 0.4751], ["O", 0.74, 0.0307, 0.6301], ["Al", 0.7711, 0.5266, 0.5527], ["Al", 0.7396, 0.5359, 0.9122], ["Al", 0.9942, 0.2804, 0.5598], ["Al", 0.277, 0.1166, 0.9053], ["O", 0.2651, 0.3273, 0.7596], ["Nb", 0.9722, 0.7478, 0.5562], ["Al", 0.19, 0.422, 0.7335], ["O", 0.3234, 0.0999, 0.6309], ["O", 0.0914, 0.0978, 0.9873], ["O", 0.2472, 0.4742, 0.5343], ["O", 0.0596, 0.8032, 0.669], ["Nb", 0.2783, 0.5544, 0.8674], ["O", 0.6451, 0.6551, 0.8003], ["O", 0.6511, 0.7677, 0.4687], ["O", 0.4736, 0.731, 0.5986], ["Nb", 0.6363, 0.9517, 0.665], ["Nb", 0.8215, 0.7548, 0.9479], ["O", 0.4996, 0.2719, 0.636], ["O", 0.0042, 0.5783, 0.709], ["O", 0.5836, 0.1457, 0.8694], ["O", 0.6675, 0.0248, 0.7124], ["Al", 0.0907, 0.7795, 0.9112], ["O", 0.6078, 0.1599, 0.7847], ["O", 0.1008, 0.3707, 0.6989], ["O", 0.2081, 0.0186, 0.5381], ["O", 0.1106, 0.713, 0.7742], ["O", 0.1414, 0.118, 0.459], ["O", 0.6506, 0.2728, 0.7148], ["O", 0.8415, 0.8774, 0.6732], ["O", 0.5921, 0.8457, 0.5471], ["Al", 0.0042, 0.5219, 0.5249], ["Nb", 0.2859, 0.3053, 0.8104], ["Al", 0.1868, 0.9214, 0.574], ["O", 0.9522, 0.2519, 0.5145], ["Al", 0.7252, 0.3807, 0.6959], ["O", 0.7948, 0.5996, 0.956], ["Al", 0.8424, 0.9099, 0.6237], ["O", 0.12, 0.1314, 0.8949], ["O", 0.1352, 0.9694, 0.6187], ["O", 0.5908, 0.8138, 0.6799], ["O", 0.8318, 0.8421, 0.9016], ["O", 0.2414, 0.8909, 0.805], ["O", 0.8204, 0.0412, 0.5479], ["O", 0.9145, 0.7477, 0.742], ["Nb", 0.3528, 0.9415, 0.8359], ["O", 0.1337, 0.6024, 0.9869], ["O", 0.8642, 0.6521, 0.6591], ["Nb", 0.5281, 0.701, 0.8354], ["Al", 0.525, 0.1416, 0.8244], ["Nb", 0.163, 0.5102, 0.586], ["Al", 0.616, 0.3109, 0.613], ["O", 0.8139, 0.8015, 0.8122], ["O", 0.6737, 0.7824, 0.9501], ["O", 0.8539, 0.3909, 0.7142], ["O", 0.5184, 0.0275, 0.6546], ["O", 0.4704, 0.0124, 0.8146], ["O", 0.6434, 0.6406, 0.6345], ["Nb", 0.6208, 0.7388, 0.5891], ["O", 0.7699, 0.4009, 0.9145], ["O", 0.9138, 0.7979, 0.601], ["O", 0.6707, 0.1979, 0.5878], ["O", 0.8183, 0.6284, 0.8803], ["O", 0.0463, 0.6074, 0.6043], ["O", 0.2691, 0.7776, 0.6762], ["Al", 0.3141, 0.3807, 0.9367], ["O", 0.1814, 0.6762, 0.4662], ["O", 0.4376, 0.7961, 0.8133], ["O", 0.6563, 0.5062, 0.6975], ["O", 0.4528, 0.1432, 0.7154], ["O", 0.7255, 0.3429, 0.6459], ["Nb", 0.1189, 0.121, 0.5151], ["O", 0.0784, 0.1967, 0.6461], ["Al", 0.8448, 0.3741, 0.6214], ["O", 0.1634, 0.6435, 0.9002], ["O", 0.6772, 0.6345, 0.5571], ["O", 0.4668, 0.6324, 0.6947], ["O", 0.7038, 0.8461, 0.6153], ["O", 0.2598, 0.8273, 0.603], ["O", 0.8631, 0.8455, 0.9862], ["O", 0.4575, 0.7684, 0.9445], ["O", 0.8724, 0.3496, 0.9793], ["O", 0.0477, 0.9181, 0.9211], ["Nb", 0.6088, 0.8849, 0.4972], ["O", 0.9916, 0.0309, 0.4984], ["O", 0.3117, 0.3844, 0.4624], ["O", 0.0646, 0.1561, 0.5691], ["O", 0.3, 0.4437, 0.8295], ["O", 0.2359, 0.021, 0.9417], ["O", 0.2956, 0.0632, 0.8596], ["O", 0.2836, 0.2592, 0.9128], ["O", 0.9981, 0.7096, 0.9434], ["O", 0.6213, 0.4067, 0.5757], ["O", 0.8258, 0.4988, 0.5976], ["Nb", 0.4004, 0.1799, 0.6612], ["Nb", 0.8706, 0.7574, 0.8608], ["Nb", 0.5802, 0.3542, 0.526], ["O", 0.9552, 0.3212, 0.8769], ["O", 0.4153, 0.2356, 0.8198], ["Nb", 0.2621, 0.6225, 0.507], ["O", 0.372, 0.9093, 0.9882], ["O", 0.1605, 0.2622, 0.8365], ["Nb", 0.1037, 0.5434, 0.9365], ["O", 0.0978, 0.4795, 0.7676], ["O", 0.3167, 0.7331, 0.5369], ["O", 0.8939, 0.6042, 0.5392], ["O", 0.575, 0.4382, 0.4831], ["Al", 0.5222, 0.1389, 0.479], ["O", 0.2438, 0.665, 0.8329], ["O", 0.1851, 0.4234, 0.9567], ["O", 0.1734, 0.4003, 0.6201], ["O", 0.3876, 0.5889, 0.4826], ["O", 0.3912, 0.1858, 0.4779], ["O", 0.9274, 0.0304, 0.6143], ["O", 0.4356, 0.5985, 0.8543], ["Nb", 0.3402, 0.8852, 0.9347], ["O", 0.8889, 0.8999, 0.4546], ["Al", 0.1802, 0.8486, 0.6451], ["O", 0.0345, 0.4188, 0.5591], ["Al", 0.9244, 0.5683, 0.6255], ["Al", 0.3059, 0.3506, 0.5115], ["O", 0.2165, 0.8057, 0.9377], ["O", 0.9496, 0.4385, 0.6472], ["O", 0.432, 0.3457, 0.535], ["O", 0.2524, 0.5365, 0.7119], ["O", 0.3462, 0.5014, 0.9116], ["Al", 0.8987, 0.3557, 0.9278], ["O", 0.7737, 0.4123, 0.5222], ["O", 0.0933, 0.8347, 0.5525], ["O", 0.8861, 0.263, 0.5935], ["Nb", 0.6187, 0.6484, 0.6849], ["Nb", 0.7744, 0.6954, 0.7748], ["Al", 0.3391, 0.7214, 0.5855], ["O", 0.0201, 0.2625, 0.9385], ["O", 0.5345, 0.2432, 0.9473], ["Nb", 0.0447, 0.0605, 0.9369], ["Al", 0.8744, 0.3541, 0.4926], ["O", 0.9711, 0.4861, 0.9298], ["O", 0.8826, 0.8265, 0.5256], ["O", 0.898, 0.0707, 0.9471], ["O", 0.2921, 0.28, 0.6759], ["O", 0.278, 0.5989, 0.5996], ["Nb", 0.0168, 0.6049, 0.7612], ["Al", 0.9727, 0.4372, 0.6959], ["O", 0.3233, 0.7217, 0.7549], ["O", 0.6583, 0.0385, 0.9476], ["Al", 0.574, 0.7204, 0.92]]}, "definitions": "The barrier for holes is the channel's valence edge less the insulator's, and that for electrons is the insulator's conduction edge less the channel's. By our own rule, the glass's valence edge passes over one filled level for every 20 anions, which in oxides usually puts it 0.2 to 0.7 eV under the highest, and with nitrogen can put it further. Its conduction edge passes over up to as many empty levels that are spread over fewer than ten atoms.", "run_times": ["r²SCAN and HSE06 on the channel's crystal in our DFT code (8 atoms): 52 s on 16 vCPUs (AMD EPYC).", "melt, quench and vibrations of the glass with PET-MAD, 6 runs (108 atoms): 1,263 to 2,820 s each on 4 vCPUs (AMD EPYC, Intel Xeon).", "r²SCAN relaxation of the glass in our DFT code, 6 runs (108 atoms): 169 to 514 s each on 16 vCPUs (AMD EPYC, Intel Xeon).", "levels of the glass in our DFT code, once with HSE06 and twice with dielectric-dependent PBE0, 6 runs (108 atoms): 266 to 486 s each on 16 vCPUs (AMD EPYC, Intel Xeon).", "melt and quench of the insulator on the channel with PET-MAD, 10 runs (262 atoms): 832 to 2,066 s each on 16 vCPUs (AMD EPYC).", "r²SCAN relaxation of the stack in our DFT code, 10 runs (262 atoms): 267 to 650 s each on 16 vCPUs (AMD EPYC, Intel Xeon)."]}